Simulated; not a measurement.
{"formula": "C18H28CuF2N4O6", "space_group": "P-1", "property": "refractive index and optical absorption", "method": {"name": "r²SCAN+rVV10 by independent particles, moved to HSE06's gap, without excitons, local fields, phonons or spin–orbit coupling", "program": "dft", "known_error": "We have no test on magnets, and in our tests on 54 other crystals with direct gaps over 1.2 eV, it missed the refractive index measured below the gap by 3% on average."}, "notes": ["In a magnet one shift for all transitions is crude, and those within an ion's own shell, which colour many such crystals, are missing. Local fields, which are strong in a molecule or a molecular ion, would lower the index most along its bonds, and can halve the birefringence, though they hardly changed a carbonate's.", "The onsets share the error of HSE06's gap. In our tests on nine magnetic oxides of copper, HSE06's gap was always wider than the measured one, by 1.4 eV on average.", "Coordinates of k are in the reciprocal axes of the conventional cell.", "The remaining notes are on the crystal's structure and ground state.", "Without a U, the gap in r²SCAN+rVV10 of a compound with moments on an open d shell can be several times too narrow.", "r²SCAN+rVV10 can choose the wrong magnetic order, or give one to a crystal that really has none."], "caution": "Some of these results are doubtful; see the notes after them.", "values": {"refractive_index_at_long_wavelengths": 1.63, "electronic_permittivity": 2.65, "refractive_index_at_589_nm": 1.65, "refractive_index_at_589_nm_by_polarisation": {"at 8° from b": 1.49, "at 23° from a": 1.7, "at 25° from c": 1.75}, "birefringence_at_long_wavelengths": 0.242, "birefringence_at_589_nm": 0.266, "abbe_number": 37, "onset_of_direct_absorption_at_1_per_μm_eV": 5.27, "onset_above_band_gap_eV": 1.3, "onset_of_direct_absorption_at_10_per_μm_eV": 5.8, "direct_absorption_at_589_nm_per_μm": 0, "efficiency_of_an_ideal_solar_cell_0.5_μm_thick_by_direct_absorption_percent": 0.0}, "structure": {"cell": {"a": 6.005, "b": 6.908, "c": 14.322, "alpha": 94.7, "beta": 96.32, "gamma": 115.36}, "sites": [["N", "2i", 0.1027, 0.1067, 0.8774], ["N", "2i", 0.323, 0.2103, 0.081], ["H", "2i", -0.0153, 0.5841, 0.3559], ["H", "2i", 0.066, -0.0066, 0.2687], ["H", "2i", 0.0089, 0.1871, 0.21], ["H", "2i", 0.0861, 0.2472, 0.8721], ["H", "2i", 0.1075, 0.1735, 0.5503], ["H", "2i", 0.1253, 0.6312, 0.9253], ["H", "2i", 0.1784, 0.6811, 0.5291], ["H", "2i", 0.2348, 0.6899, 0.0351], ["H", "2i", 0.2842, 0.1445, 0.8717], ["H", "2i", 0.3016, 0.2697, 0.7221], ["H", "2i", 0.3956, 0.0222, 0.1752], ["H", "2i", 0.3362, 0.3635, 0.0861], ["H", "2i", 0.4736, 0.2117, 0.0531], ["H", "2i", 0.4622, 0.2841, 0.2298], ["Cu", "1a", 0, 0, 0], ["C", "2i", 0.0693, 0.0592, 0.2017], ["C", "2i", 0.1833, 0.639, 0.3776], ["C", "2i", 0.2154, 0.6079, 0.2043], ["C", "2i", 0.2882, 0.6907, 0.4729], ["C", "2i", 0.3054, 0.2254, 0.572], ["C", "2i", 0.3309, 0.148, 0.177], ["C", "2i", 0.3309, 0.6567, 0.307], ["C", "2i", 0.4137, 0.2771, 0.667], ["C", "2i", 0.4574, 0.2421, 0.5042], ["O", "2i", 0.0182, 0.4625, 0.8151], ["O", "2i", 0.2058, 0.7516, 0.9781], ["O", "2i", 0.3594, 0.6416, 0.1429], ["F", "2i", 0.3536, 0.1925, 0.4119]], "relaxed_in": "r²SCAN+rVV10", "starting_structure": "a measured one from the Crystallography Open Database"}, "ground_state": {"method": "r²SCAN+rVV10", "program": "dft", "energy_above_hull_meV_per_atom": 168, "magnetic_order": "ferromagnetic", "kind_of_order_is_decided_in_this_method": false}, "notes_on_the_results": {"notes": ["Every transition is moved up by 1.68 eV, which makes the least direct gap 4.00 eV, as in HSE06. The band gap in HSE06 is 3.98 eV, and without a phonon or the flip of a spin nothing is absorbed between the two.", "The transition across r²SCAN+rVV10's least direct gap, at the zone-boundary point k = (0, 0, 0.5), is forbidden or nearly so: its Kane energy 2|p|²/m is under 0.01 eV. The first transition at that point whose mean Kane energy is 1 eV or more lies 1.89 eV higher.", "Direct absorption that is under 1 per μm, but can still matter in a thick piece, begins at the least direct gap of 4.00 eV.", "Some polarisation reaches 1 per μm at 4.13 eV, but from 4.32 to 5.22 eV none does, and only at 5.83 eV do they all. The first polarisation lies at 49° from b and the last at 31° from b, 47° apart. In between, the strongest absorption falls back to 0.02 per μm, at 4.39 eV.", "Up to 11 eV, the mean ε₂, smoothed by 0.1 eV, has peaks of 2.1 at 6.0 eV, 6.0 at 6.8 eV and 1.7 at 9.1 eV.", "A weaker band lies below the main absorption, and the onset at 1 per μm may be either's.", "The remaining notes are on the crystal's structure and ground state.", "Its volume ends 6% smaller than in the measured structure from which it began. The calculation leaves out thermal and zero-point expansion.", "The magnetic order is undecided, since the lowest states are too close to rank with confidence."]}, "run_times": {"this_property": ["HSE06 single point with band energies (59 atoms, 18 k-points, bands at 7 k-points, spin-polarised): 53 s on 32 vCPUs (Intel Xeon).", "r²SCAN+rVV10 single point with independent-particle optics (59 atoms, 96 k-points, 24-point k-mesh for the optics, 229 bands, k·p interpolation between the k-points, spin-polarised): 1.7 min on 16 vCPUs (Intel Xeon).", "r²SCAN+rVV10 single point with independent-particle optics (59 atoms, 96 k-points, 1 k-point for the optics, 75 empty bands, spin-polarised): 4.8 min on 16 vCPUs (Intel Xeon).", "Together these used 2.2 vCPU-hours."]}}